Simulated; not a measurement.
{"formula": "CaC12", "space_group": "P6/mmm", "property": "electric field gradients and quadrupole couplings", "method": {"name": "r²SCAN+rVV10", "program": "dft", "known_error": "In our tests on 74 crystals, 83 quadrupole couplings of various elements lay typically 10% from the measured ones, and within 25% four times in five, though small ones can be far off."}, "notes": ["The gradients are for atoms at rest. Vzz is the tensor's principal value of largest size. A coupling is the size of eQVzz/h, for the isotope's tabulated quadrupole moment Q (Stone, IAEA, INDC(NDS)-0833, 2021)."], "caution": "Some of these results are doubtful; see the notes after them.", "structure": {"cell": {"a": 4.287, "c": 7.743}, "sites": [["Ca", "1a", 0, 0, 0], ["C", "12n", 0.3331, 0, 0.293]], "relaxed_in": "r²SCAN+rVV10", "starting_structure": "a calculated one, made by putting other elements into a structure from the Materials Project or the Crystallography Open Database and relaxing it with the learned potential PET-OMat"}, "values": {"sites": {"Ca": {"Vzz_1e21_V_per_m2": -3.65, "asymmetry": 0.0, "Vzz_axis": "along c", "isotope": "43Ca", "quadrupole_coupling_size_MHz": 3.6, "highest_NQR_line_MHz": 0.771}, "C": {"Vzz_1e21_V_per_m2": 1.53, "asymmetry": 0.01}}}, "ground_state": {"method": "r²SCAN+rVV10", "program": "dft", "energy_above_hull_meV_per_atom": 28, "magnetic_order": "none"}, "notes_on_the_results": {"notes": ["At C, a coarser mesh of k-points may change the gradient by up to a quarter, or by 0.04 × 10²¹ V/m² where it is small."]}, "run_times": {"this_property": ["r²SCAN+rVV10 single point with electric field gradients (13 atoms, 2,025 k-points): 5 s on 16 vCPUs (AMD EPYC).", "r²SCAN+rVV10 single point with electric field gradients (13 atoms, 1,008 k-points): 9 s on 4 vCPUs (AMD EPYC).", "Together these used 1.9 vCPU-minutes."]}}